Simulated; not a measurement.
{"material": "amorphous In₇₁Ga₁₆Zn₁₃ oxide", "nominal_atomic_percent": {"Ga": 6.57, "In": 29.16, "O": 58.93, "Zn": 5.34}, "how_its_cells_were_made": "The learned potential PET-MAD-S 1.6 cooled 6 melts of about 101 atoms (starting temperature 2900 to 3400 K) at 65 to 75 K/ps, with its pressure corrected to DFT's, to 45% of their starting temperature, and then to 300 K in a few ps. VASP, in r²SCAN+rVV10 without spin, then relaxed each glass's atoms and volume at 0 K. Springs kept the hot anions from pairing. So fast a quench leaves more disorder than a real glass has, and the composition may really crystallise or unmix.", "cell": "Number 2 of 6. One cell's values scatter about the glass's.", "atoms_in_the_cell": {"Ga": 6, "In": 30, "O": 60, "Zn": 6}, "structure": {"method": "A learned potential's quench, last relaxed in r²SCAN+rVV10 by our DFT code.", "cubic_cell_side_angstrom": 10.898, "positions_angstrom": {"Ga": [[9.08, 4.83, 5.06], [10.82, 10.38, 6.86], [0.69, 8.09, 8.8], [8.19, 8.78, 2.09], [0.22, 10.11, 0.75], [5.86, 0.24, 3.0]], "In": [[0.61, 1.07, 9.3], [3.43, 5.1, 1.15], [4.79, 8.08, 2.65], [3.56, 2.56, 9.79], [5.29, 10.05, 10.89], [1.18, 6.34, 3.37], [5.69, 2.71, 1.19], [7.46, 7.72, 4.87], [4.76, 10.49, 5.75], [9.21, 2.8, 7.86], [8.89, 3.94, 0.05], [0.87, 2.68, 1.53], [3.25, 2.98, 3.83], [10.7, 9.2, 3.7], [3.2, 2.49, 6.87], [0.89, 4.96, 6.32], [5.4, 8.38, 7.83], [6.38, 1.18, 8.76], [8.12, 10.83, 5.53], [0.15, 1.88, 5.01], [2.8, 10.9, 2.76], [2.7, 8.05, 0.35], [8.59, 9.22, 9.18], [4.49, 5.66, 5.66], [6.01, 4.49, 8.84], [6.51, 5.43, 2.69], [8.54, 0.8, 0.45], [0.87, 4.65, 9.61], [6.66, 2.86, 5.75], [8.63, 6.13, 8.04]], "O": [[10.59, 7.48, 2.38], [6.32, 0.84, 4.73], [0.77, 7.84, 4.89], [7.81, 2.34, 9.88], [7.08, 1.29, 1.96], [9.86, 7.61, 8.87], [3.44, 1.13, 5.35], [10.74, 5.16, 4.43], [2.55, 6.13, 10.38], [2.13, 3.46, 0.06], [9.48, 10.19, 1.72], [4.07, 8.8, 9.6], [10.46, 5.02, 7.96], [4.43, 9.85, 3.77], [4.94, 6.1, 7.7], [7.57, 4.08, 4.23], [1.26, 9.68, 2.27], [7.4, 3.96, 1.52], [5.53, 6.73, 4.25], [7.15, 10.5, 10.06], [8.49, 6.35, 5.97], [4.69, 3.62, 5.45], [0.78, 8.52, 10.65], [10.48, 5.27, 0.23], [5.02, 2.74, 8.11], [7.47, 4.18, 7.36], [9.12, 1.38, 4.32], [2.53, 5.96, 5.32], [1.75, 3.2, 5.52], [7.08, 7.72, 8.79], [4.39, 1.41, 2.51], [5.02, 1.25, 10.59], [3.77, 9.56, 1.27], [8.57, 9.32, 4.05], [1.13, 9.77, 8.12], [2.95, 6.98, 2.22], [1.96, 4.35, 2.59], [9.81, 3.41, 5.98], [6.47, 9.11, 6.04], [2.6, 1.18, 8.53], [4.85, 4.09, 10.59], [5.48, 6.69, 1.12], [4.75, 4.13, 2.56], [9.95, 10.69, 10.04], [10.46, 2.9, 9.6], [7.62, 1.47, 7.04], [2.46, 4.14, 8.16], [7.68, 5.35, 9.83], [1.23, 0.78, 0.4], [9.69, 2.45, 1.45], [3.65, 8.87, 6.69], [0.41, 10.65, 5.14], [7.76, 7.09, 2.89], [1.67, 6.94, 7.8], [8.41, 8.09, 0.33], [6.41, 9.56, 1.99], [1.57, 1.68, 3.24], [5.13, 10.64, 7.89], [10.75, 1.29, 7.33], [9.11, 9.78, 7.11]], "Zn": [[6.91, 6.95, 10.74], [3.15, 10.15, 8.29], [8.36, 2.53, 2.98], [10.11, 7.1, 0.59], [3.2, 6.0, 8.55], [2.18, 7.89, 6.05]]}}, "density": {"method": "The volume that VASP's r²SCAN+rVV10 gave after the learned potential's quench.", "known_error": "It was 4% from the measured density (root mean square) in 45 oxide glasses and dense films.", "g_per_cm3": 6.69}, "thermal_conductivity": {"method": "Calculated by the harmonic theory of Allen and Feldman, in r²SCAN+rVV10 without spin, by our plane-wave PAW DFT code. That relaxed the cell's atoms again at its volume, to 0.003 eV/Å, and found its force constants by perturbation theory, at 500 eV and Γ. They were interpolated to 4×4×4 wavevectors, with the long-ranged forces of the Born charges. A mode's diffusivity sums its couplings to the others by the heat flux, and we gave that sum's delta function a Gaussian's standard deviation of 0.97 meV, which is four spacings of the lower half of the modes. The modes have Bose–Einstein statistics, and the structure is frozen at every temperature. Anharmonicity, the long free paths of sound waves, any electrons' heat and a film's interfaces are left out.", "known_error": "It usually reads low, and it failed its check on films. For about 55 bulk oxide glasses at room temperature, it gave a median 0.8 of the measured value, and 0.65 to 1.1 for eight in ten. About a quarter of those were measured as diffusivities, which we multiplied by our own heat capacities. For 19 oxide and nitride films the median was 0.8 too, but that range was 0.5 to 1.6, and it predicted the changes between one laboratory's films no better than assuming none. In–Zn and In–Ga–Zn oxides read 0.45 to 0.75, and no oxide of Hf or Zr could be checked. Other temperatures are nearly unchecked, and the cold values can be much lower still, as Si₃N₄'s was at 100 K.", "at_300_k_w_per_m_k": 0.813, "along_x_y_and_z_at_300_k_w_per_m_k": [0.801, 0.796, 0.841], "by_temperature_w_per_m_k": {"100 K": 0.46, "150 K": 0.605, "200 K": 0.702, "250 K": 0.768, "300 K": 0.813, "400 K": 0.866, "500 K": 0.894, "600 K": 0.911}}, "dielectric_response": {"method": "Perturbation theory in r²SCAN+rVV10 by our DFT code, on a shifted 2×2×2 mesh, with the ions' part from the harmonic modes at Γ. One soft mode can dominate that part in a cell.", "known_error": "These weren't themselves checked against measurements. In 356 oxide cells both constants were a median 2% above those of a method in VASP, whose static constant erred by about 25% against measured oxides. That one was 1.6 to 1.8 times too high for five of nine films with much La or Zr, and only 0.4 to 0.6 of the four highest measured constants, those of Nb₂O₅, SrTa₂O₆, LaLuO₃ and a bismuth borate.", "electronic_dielectric_constant": 4.5, "static_dielectric_constant": 16.4, "mean_born_charges_e": {"Ga": 2.95, "In": 3.28, "O": -2.15, "Zn": 2.13}}, "run_times": ["r²SCAN+rVV10 relaxation, perturbation theory with a field and Allen–Feldman sums in our DFT code (102 atoms): 777 s on 16 vCPUs (AMD EPYC)."]}